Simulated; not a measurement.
{"material": "amorphous SiO₂/largely crystalline HfO₂ with an oxide layer of 50% Ga and 50% In", "family": "dipole layers between amorphous silica and largely crystalline hafnia", "design": {"dopant": "Ga", "codopant": "In", "share": 50}, "added_cations_1e14_per_cm2": {"Ga": 3.63, "In": 3.63}, "method": "Learned potentials made this structure. NEP89 quenched the two films, and PET-MAD relaxed them, and then, with every mass set to 25 u, melted the middle of the stack at 5000 K, held it at 3200 K for 4.5 ps, cooled it to 1400 K in 9 ps and then to 100 K, and relaxed it. r²SCAN at 500 eV (PAW, Γ point, dipole correction) then relaxed it for up to 12 steps, towards 0.12 eV/Å. Atoms tagged 0 stayed where the potentials put them, and those tagged 2 moved as one body. The undoped stacks' and crystalline oxides' values were calculated beforehand in the DFT code, with the same PAW files. A threshold shift is the vacuum step of a blank, which is the same stack with a layer of HfO₂, less this stack's.", "check_against_measurements": "This method missed its check: for six elements, differences between mean shifts were 0.32 V off, where 0.25 was allowed and predicting no change gives 0.44. That supports a large change's direction, and not its size. The other quantities are unchecked. No measured shift was compared for Ga. No measured shift was compared for In.", "limits": "There is no silicon channel, gate metal or fixed charge, and the layer was put at the interface by hand. The potentials have no explicit long-range electrostatics. PET-MAD's energies favour large dipoles more than r²SCAN's do, so it probably exaggerates differences between layers. The slab's free faces can set its gap. The melt's height is fixed by an assumed volume for each oxide, which the added thickness mostly repeats.", "note": "This is one small glass. Its step scatters from glass to glass by 0.6 to 1.2 V, depending on the layer, so only the mean of many is a prediction. A state's shares are as the DFT code divides it among the atoms, and another division would give other shares.", "zero_of_the_shifts": "The blank only adds HfO₂ to HfO₂, which should shift nothing, yet its vacuum step lies 0.26 ± 0.05 V from that of the stack with no layer, for an unknown cause. So the zero of these shifts is unsure by about that much, and those from the blank were mostly more negative than the measured ones. This layer's mean shift is negative from the blank and positive from the stack with no layer, so the calculation doesn't show which way it moves a threshold.", "threshold_shift_of_all_cells_V": {"mean": -0.091, "standard_error": 0.069, "cells": 128, "mean_from_the_stack_with_no_layer": 0.173}, "r2SCAN": {"vacuum_step_hafnia_less_silica_eV": -1.496, "slab_gap_eV": 3.197, "highest_filled_state_shares": {"O": 0.95, "Si": 0.0, "Hf": 0.01, "In": 0.02, "Ga": 0.02}, "lowest_empty_state_shares": {"O": 0.55, "Si": 0.02, "Hf": 0.06, "In": 0.33, "Ga": 0.04}, "threshold_shift_V": 0.002, "largest_force_left_eV_per_angstrom": 0.066, "dopants": {"Ga": {"effective_coordination_number": 4.22, "oxygen_bond_angstrom": 1.875, "share_of_its_oxygens_on_Si": 0.31, "share_of_its_oxygens_on_Hf": 0.69}, "In": {"effective_coordination_number": 4.45, "oxygen_bond_angstrom": 2.118, "share_of_its_oxygens_on_Si": 0.21, "share_of_its_oxygens_on_Hf": 0.64}}, "Si_O_Si_bridges": 44, "oxygens_on_one_Si": 8, "O_O_bonds": 0}, "HSE06_on_that_structure": {"vacuum_step_hafnia_less_silica_eV": -1.599, "slab_gap_eV": 4.307}, "structure_from_the_learned_potentials": {"cell_angstrom": [10.5, 10.5, 29.0], "elements": "O Si Si O O Si Si O O Si O O Si O O O O O Si O O O O O O O O O Si O O Si O O O Si Si O O O Si O O O Si O O Si O O Si Si Si O Si O O O O Si O O Si Si Si O Si Si O O O O Hf Hf O Hf Hf O O O Hf Hf O O O O O O O O O O Hf O O O Hf Hf Hf O O O O O O Hf O Hf O O O O O O O O O Hf Hf Hf O O O Hf O O O Hf O O Hf Hf Hf O O Hf O O Hf O O Hf O Hf In O Ga O O O Ga In In Ga O O O O O O Ga O O In", "tags": "10001011111010010011000010101010111011110000100001011100011010100010011012111211221212221212222112122111222112121122222121111112121121222211112211111111111111111111", "positions_angstrom": [[10.136, 0.003, 10.152], [2.773, 7.508, 6.151], [5.548, 6.995, 6.955], [3.584, 1.217, 7.896], [3.05, 2.928, 12.199], [3.217, 6.475, 8.661], [0.001, 5.213, 10.663], [0.934, 1.28, 12.071], [3.078, 10.496, 10.162], [3.55, 9.77, 11.541], [8.417, 2.491, 9.208], [2.497, 7.604, 7.75], [2.327, 1.622, 12.813], [8.548, 8.969, 5.993], [0.393, 4.509, 6.729], [9.409, 10.333, 12.872], [6.854, 7.806, 7.467], [10.115, 5.268, 9.092], [3.517, 1.361, 9.448], [2.504, 8.548, 11.896], [9.142, 8.653, 8.563], [6.147, 5.694, 6.193], [2.276, 0.732, 5.763], [8.913, 0.657, 7.53], [1.367, 4.416, 10.924], [10.33, 0.14, 5.386], [8.916, 1.994, 11.627], [8.212, 4.478, 7.437], [9.972, 0.736, 11.615], [4.796, 1.503, 5.613], [9.177, 4.456, 11.211], [2.027, 4.667, 6.683], [2.877, 6.69, 10.211], [7.534, 8.662, 11.536], [4.961, 1.982, 9.888], [0.05, 9.358, 8.983], [5.421, 3.539, 9.669], [3.33, 0.346, 12.75], [5.078, 9.371, 11.208], [2.014, 2.064, 14.352], [6.69, 4.342, 6.894], [7.545, 0.778, 5.269], [4.416, 7.71, 5.999], [2.776, 3.269, 6.273], [6.624, 9.979, 11.208], [5.593, 3.934, 8.036], [2.401, 5.958, 5.715], [9.656, 5.201, 7.545], [9.346, 6.672, 6.934], [6.598, 0.577, 12.381], [8.824, 0.057, 5.998], [2.747, 3.642, 10.772], [1.692, 7.551, 10.9], [1.022, 8.397, 9.747], [1.202, 10.078, 6.091], [2.55, 5.073, 8.171], [4.798, 6.534, 8.315], [0.418, 6.632, 11.378], [4.148, 4.369, 10.296], [6.364, 1.635, 6.026], [6.745, 3.718, 10.619], [6.475, 1.238, 7.609], [8.295, 3.178, 10.688], [3.366, 1.736, 6.38], [7.773, 1.135, 8.592], [0.888, 9.844, 7.681], [4.246, 6.097, 15.666], [8.456, 7.984, 7.259], [6.737, 3.186, 5.781], [4.216, 7.771, 15.25], [7.212, 0.155, 9.801], [1.851, 8.677, 5.497], [4.77, 8.613, 19.51], [4.636, 2.078, 23.305], [2.657, 10.393, 16.142], [8.246, 3.287, 19.424], [9.393, 8.04, 15.74], [2.885, 0.929, 23.729], [8.781, 9.268, 17.604], [2.68, 2.094, 19.588], [2.883, 9.995, 22.201], [6.389, 9.994, 22.2], [7.786, 2.427, 15.215], [4.636, 3.331, 21.723], [7.951, 6.287, 19.087], [6.388, 8.621, 23.67], [9.886, 8.62, 23.681], [8.147, 8.583, 21.718], [4.222, 9.435, 17.719], [2.884, 6.182, 23.73], [6.0, 0.429, 15.747], [4.636, 0.606, 21.914], [9.884, 4.74, 22.206], [8.136, 5.859, 21.91], [6.387, 0.929, 23.728], [1.295, 5.051, 18.334], [8.137, 8.35, 19.343], [4.636, 7.328, 23.302], [1.07, 3.38, 19.562], [1.128, 8.582, 21.718], [8.138, 3.333, 21.721], [10.184, 7.484, 19.291], [6.429, 7.976, 17.999], [6.482, 9.484, 20.074], [1.135, 0.61, 21.912], [2.882, 4.742, 22.208], [4.634, 5.856, 21.915], [9.897, 5.765, 18.288], [9.092, 6.328, 16.571], [6.387, 3.37, 23.676], [1.16, 10.412, 18.324], [8.138, 0.609, 21.909], [7.699, 9.036, 14.803], [3.057, 9.823, 20.039], [1.135, 3.331, 21.726], [2.882, 8.622, 23.669], [6.386, 6.181, 23.728], [8.138, 2.076, 23.303], [6.386, 4.742, 22.205], [4.47, 3.253, 19.614], [4.637, 8.581, 21.718], [0.62, 4.326, 15.267], [2.345, 7.708, 18.622], [3.131, 0.743, 18.095], [2.881, 4.575, 20.156], [7.855, 1.494, 18.515], [9.606, 3.734, 17.871], [8.137, 7.328, 23.301], [9.849, 4.585, 20.128], [9.882, 3.368, 23.679], [9.64, 0.545, 18.273], [1.106, 8.881, 19.65], [1.132, 7.329, 23.302], [9.653, 7.53, 13.872], [9.883, 6.177, 23.73], [9.886, 9.99, 22.203], [9.886, 0.925, 23.731], [1.133, 5.857, 21.914], [2.646, 8.371, 16.629], [5.757, 5.995, 16.207], [4.668, 6.654, 19.306], [6.18, 5.699, 18.163], [2.886, 3.371, 23.681], [1.135, 2.075, 23.308], [5.941, 8.899, 16.16], [2.284, 2.416, 16.926], [3.012, 5.813, 18.615], [3.716, 4.779, 14.877], [7.088, 3.899, 17.707], [0.78, 8.344, 16.155], [1.389, 1.12, 15.82], [6.498, 2.04, 16.934], [9.512, 3.308, 15.823], [2.302, 3.744, 15.461], [4.399, 4.49, 18.094], [9.703, 9.822, 20.023], [6.351, 4.204, 20.056], [4.919, 1.705, 18.347], [10.095, 2.0, 19.655], [3.046, 6.318, 16.755], [8.642, 8.603, 12.917], [2.384, 2.473, 9.719], [10.15, 1.188, 16.324], [7.464, 0.645, 14.175]]}, "structure_after_r2SCAN": {"cell_angstrom": [10.5, 10.5, 29.0], "elements": "O Si Si O O Si Si O O Si O O Si O O O O O Si O O O O O O O O O Si O O Si O O O Si Si O O O Si O O O Si O O Si O O Si Si Si O Si O O O O Si O O Si Si Si O Si Si O O O O Hf Hf O Hf Hf O O O Hf Hf O O O O O O O O O O Hf O O O Hf Hf Hf O O O O O O Hf O Hf O O O O O O O O O Hf Hf Hf O O O Hf O O O Hf O O Hf Hf Hf O O Hf O O Hf O O Hf O Hf In O Ga O O O Ga In In Ga O O O O O O Ga O O In", "tags": "10001011111010010011000010101010111011110000100001011100011010100010011012111211221212221212222112122111222112121122222121111112121121222211112211111111111111111111", "positions_angstrom": [[10.168, 0.033, 10.121], [2.773, 7.508, 6.151], [5.548, 6.995, 6.955], [3.584, 1.217, 7.896], [3.104, 2.92, 12.156], [3.217, 6.475, 8.661], [0.013, 5.201, 10.656], [0.974, 1.286, 12.072], [3.105, 10.473, 10.139], [3.592, 9.738, 11.507], [8.416, 2.488, 9.207], [2.497, 7.604, 7.75], [2.399, 1.607, 12.764], [8.548, 8.969, 5.993], [0.393, 4.509, 6.729], [9.465, 10.301, 12.819], [6.854, 7.806, 7.467], [10.115, 5.268, 9.092], [3.531, 1.352, 9.444], [2.536, 8.534, 11.89], [9.142, 8.653, 8.563], [6.147, 5.694, 6.193], [2.276, 0.732, 5.763], [8.913, 0.657, 7.53], [1.376, 4.398, 10.914], [10.33, 0.14, 5.386], [8.942, 1.98, 11.616], [8.212, 4.478, 7.437], [10.021, 0.739, 11.59], [4.796, 1.503, 5.613], [9.19, 4.442, 11.208], [2.027, 4.667, 6.683], [2.877, 6.687, 10.207], [7.583, 8.63, 11.52], [4.968, 1.98, 9.893], [0.05, 9.358, 8.983], [5.429, 3.536, 9.664], [3.385, 0.324, 12.703], [5.117, 9.333, 11.174], [2.176, 2.029, 14.313], [6.69, 4.342, 6.894], [7.545, 0.778, 5.269], [4.416, 7.71, 5.999], [2.776, 3.269, 6.273], [6.664, 9.939, 11.189], [5.593, 3.934, 8.036], [2.401, 5.958, 5.715], [9.656, 5.201, 7.545], [9.346, 6.672, 6.934], [6.64, 0.532, 12.365], [8.824, 0.057, 5.998], [2.762, 3.639, 10.744], [1.699, 7.547, 10.904], [1.017, 8.406, 9.768], [1.202, 10.078, 6.091], [2.55, 5.073, 8.171], [4.798, 6.534, 8.315], [0.433, 6.615, 11.367], [4.153, 4.373, 10.268], [6.364, 1.635, 6.026], [6.752, 3.711, 10.62], [6.475, 1.238, 7.609], [8.302, 3.168, 10.688], [3.366, 1.736, 6.38], [7.773, 1.135, 8.592], [0.888, 9.844, 7.681], [4.562, 6.017, 15.529], [8.456, 7.984, 7.259], [6.737, 3.186, 5.781], [4.505, 7.684, 15.114], [7.236, 0.135, 9.786], [1.851, 8.677, 5.497], [5.132, 8.503, 19.426], [5.012, 1.922, 23.219], [3.014, 10.32, 16.046], [8.609, 3.189, 19.324], [9.706, 7.977, 15.636], [3.261, 0.774, 23.643], [9.142, 9.149, 17.507], [3.052, 1.979, 19.497], [3.259, 9.84, 22.116], [6.764, 9.838, 22.114], [8.095, 2.358, 15.121], [5.012, 3.175, 21.637], [8.302, 6.166, 18.982], [6.764, 8.465, 23.584], [10.262, 8.464, 23.595], [8.523, 8.427, 21.633], [4.552, 9.316, 17.626], [3.26, 6.026, 23.644], [6.27, 0.365, 15.692], [5.012, 0.451, 21.828], [10.259, 4.584, 22.12], [8.511, 5.703, 21.824], [6.763, 0.773, 23.642], [1.666, 4.93, 18.254], [8.504, 8.222, 19.255], [5.011, 7.173, 23.216], [1.452, 3.262, 19.484], [1.504, 8.427, 21.633], [8.514, 3.177, 21.636], [10.529, 7.37, 19.24], [6.775, 7.877, 17.906], [6.854, 9.353, 19.991], [1.511, 0.454, 21.827], [3.258, 4.586, 22.122], [5.01, 5.7, 21.83], [10.271, 5.67, 18.201], [9.482, 6.275, 16.488], [6.763, 3.215, 23.59], [1.526, 10.288, 18.218], [8.514, 0.454, 21.824], [7.931, 8.969, 14.735], [3.414, 9.665, 19.964], [1.511, 3.176, 21.64], [3.258, 8.466, 23.584], [6.762, 6.025, 23.643], [8.514, 1.921, 23.218], [6.762, 4.587, 22.119], [4.848, 3.148, 19.527], [5.013, 8.425, 21.633], [0.92, 4.308, 15.246], [2.625, 7.598, 18.472], [3.495, 0.652, 17.989], [3.263, 4.464, 20.069], [8.218, 1.402, 18.404], [9.916, 3.675, 17.763], [8.513, 7.173, 23.215], [10.225, 4.462, 20.036], [10.257, 3.213, 23.594], [9.991, 0.434, 18.179], [1.462, 8.776, 19.567], [1.508, 7.174, 23.217], [9.816, 7.469, 13.751], [10.258, 6.021, 23.645], [10.262, 9.835, 22.118], [10.262, 0.77, 23.645], [1.509, 5.701, 21.829], [2.95, 8.286, 16.506], [6.072, 5.92, 16.085], [4.997, 6.558, 19.195], [6.525, 5.609, 18.031], [3.262, 3.216, 23.595], [1.511, 1.92, 23.222], [6.223, 8.819, 16.076], [2.624, 2.329, 16.857], [3.371, 5.704, 18.503], [4.008, 4.691, 14.764], [7.427, 3.818, 17.605], [1.108, 8.312, 15.932], [1.713, 1.022, 15.778], [6.83, 1.967, 16.853], [9.82, 3.228, 15.733], [2.591, 3.694, 15.408], [4.763, 4.378, 17.993], [10.065, 9.712, 19.929], [6.715, 4.074, 19.97], [5.286, 1.584, 18.289], [10.477, 1.901, 19.516], [3.398, 6.228, 16.658], [8.71, 8.538, 12.888], [2.388, 2.456, 9.712], [10.472, 1.116, 16.261], [7.666, 0.613, 14.079]]}, "run_times": ["melt and quench of 2 cells with the learned potential PET-MAD, 64 runs (164 atoms): 2,065 to 4,685 s each on 4 vCPUs (AMD EPYC, Intel Xeon).", "r²SCAN relaxation, 128 runs (164 atoms): 97 to 764 s each on 16 vCPUs (AMD EPYC, Intel Xeon).", "HSE06 single point, 4 runs (164 atoms): 404 to 773 s each on 16 vCPUs (AMD EPYC, Intel Xeon)."]}